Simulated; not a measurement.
{"formula": "BeTe", "space_group": "F-43m", "property": "the elastic constants, and the bulk, shear and Young's moduli", "method": {"name": "small strains, starting from the crystal as relaxed in revPBE+D3", "program": "our DFT code", "run_in": "revPBE+D3", "as_run": ["Our DFT code strained the relaxed crystal, in revPBE+D3."], "in_general": "The cell is strained slightly along each independent direction, its atoms are relaxed, and the elastic constants are read from the stresses, in the ground state's own method and magnetic order. The moduli are Hill's means for a dense polycrystal at 0 K. They say how a perfect crystal gives at first, and nothing of when it yields or breaks. Our DFT code, VASP or ABINIT gives the forces and stresses, and our own scripts fit the constants to them. Outside our DFT code they also relax the atoms, and they correct VASP's stress for its cutoff."}, "notes": ["Our DFT code strained the relaxed crystal, in revPBE+D3."], "values": {"bulk_modulus_in_GPa": 64, "shear_modulus_in_GPa": 44, "Young's_modulus_in_GPa": 106}, "structure": {"cell": {"a": 5.544}, "sites": [["Be", "4a", 0, 0, 0], ["Te", "4c", 0.25, 0.25, 0.25]], "relaxed_in": "revPBE+D3", "starting_structure": "a calculated one from the Materials Project"}, "notes_on_the_results": {"notes": ["Elastic constants in GPa (atoms relaxed under strains of about 1%): C₁₁ = 104, C₁₂ = 43.2, C₄₄ = 55.3.", "A polycrystal, by Hill's mean: bulk modulus 63.5 GPa, shear modulus 43.5 GPa, Young's modulus 106 GPa, Poisson's ratio 0.22."]}, "run_times": {"this_calculation": ["Our DFT code, revPBE+D3 relaxation in a fixed cell for the elastic constants, 2 runs (2 atoms, 432 k-points, 3 steps): 3 to 4 s each on 4 vCPUs (Intel Xeon)."]}}